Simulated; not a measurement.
{"formula": "BaMgS2", "space_group": "P2_1/c", "property": "refractive index and optical absorption", "method": {"name": "r²SCAN+rVV10 by independent particles, moved to HSE06's gap, without excitons, local fields, phonons or spin–orbit coupling", "program": "dft", "known_error": "In our tests on 54 crystals with direct gaps over 1.2 eV, it missed the refractive index measured below the gap by 3% on average, while Abbe numbers were about a quarter too high, and absorption near the edge was often only half the measured."}, "notes": ["The onsets share the error of HSE06's gap. In our tests on 150 semiconductors to which it gave 1 to 4 eV, HSE06 missed the measured gap by 0.3 eV on average, and was up to about 1 eV too narrow in ionic ones.", "Coordinates of k are in the reciprocal axes of the conventional cell.", "The remaining notes are on the crystal's structure and ground state.", "The gap in r²SCAN+rVV10 is typically 20 to 30% too narrow, by our tests."], "values": {"refractive_index_at_long_wavelengths": 2.15, "electronic_permittivity": 4.62, "refractive_index_at_589_nm": 2.23, "refractive_index_at_589_nm_by_polarisation": {"at 19° from a": 2.22, "along b": 2.23, "at 33° from c": 2.24}, "birefringence_at_long_wavelengths": 0.012, "birefringence_at_589_nm": 0.015, "abbe_number": 20, "onset_of_direct_absorption_at_1_per_μm_eV": 3.71, "onset_above_band_gap_eV": 0.48, "onset_of_direct_absorption_at_10_per_μm_eV": 4.55, "direct_absorption_at_589_nm_per_μm": 0, "efficiency_of_an_ideal_solar_cell_0.5_μm_thick_by_direct_absorption_percent": 0.8}, "structure": {"cell": {"a": 7.522, "b": 7.996, "c": 6.954, "beta": 104.21}, "sites": [["Ba", "4e", 0.1809, 0.0769, 0.3064], ["Mg", "4e", 0.3609, 0.6661, 0.3552], ["S", "4e", 0.1223, 0.7458, 0.529], ["S", "4e", 0.434, 0.119, 0.7594]], "relaxed_in": "r²SCAN+rVV10", "starting_structure": "a calculated one from the Alexandria database"}, "ground_state": {"method": "r²SCAN+rVV10", "program": "dft", "energy_above_hull_meV_per_atom": 49, "magnetic_order": "none"}, "notes_on_the_results": {"notes": ["Every transition is moved up by 0.59 eV, which makes the least direct gap 3.33 eV, as in HSE06. The band gap in HSE06 is 3.24 eV, and without phonons nothing is absorbed between the two.", "The transition across r²SCAN+rVV10's least direct gap, at the zone-boundary point k = (0.5, 0, 0), is weak: its Kane energy 2|p|²/m is 0.04 eV, as a mean over polarisations. The first transition at that point whose mean Kane energy is 1 eV or more lies 1.81 eV higher.", "Direct absorption that is under 1 per μm, but can still matter in a thick piece, begins at the least direct gap of 3.33 eV.", "Some polarisation reaches 1 per μm at 3.52 eV, and at 3.98 eV all of them do, a spread of 0.46 eV. The first polarisation lies at 4° from c and the last at 25° from a, 55° apart.", "Up to 10 eV, the mean ε₂, smoothed by 0.1 eV, has a peak of 8.6 at 7.0 eV.", "The remaining notes are on the crystal's structure and ground state.", "Another structure of this formula, one from OQMD in space group Pmmn, lies 31 meV per atom below the crystal."]}, "run_times": {"this_property": ["HSE06 single point with band energies (16 atoms, 24 k-points, bands at 4 k-points): 17 s on 16 vCPUs (AMD EPYC).", "r²SCAN+rVV10 single point with independent-particle optics (16 atoms, 40 k-points, 158 bands, k·p interpolation between the k-points): 95 s on 4 vCPUs (Intel Xeon).", "r²SCAN+rVV10 single point with independent-particle optics (16 atoms, 40 k-points, 1 k-point for the optics, 53 empty bands): 47 s on 4 vCPUs (Intel Xeon).", "Together these used 14 vCPU-minutes."]}}